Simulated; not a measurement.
{"material": "Si₀.₃₁₂₅Ge₀.₆₈₇₅/Ge on Si₀.₅Ge₀.₅(001)", "family": "junctions of silicon, germanium and tin", "design": {"substrate": "Si0.5Ge0.5", "face": "001", "first": "Si0.3125Ge0.6875", "second": "Ge"}, "junction": "Si₀.₃₁₂₅Ge₀.₆₈₇₅/Ge on Si₀.₅Ge₀.₅(001)", "substrate": "Si0.5Ge0.5", "face": "001", "method": "VASP. Each layer is strained to the substrate's lattice and relaxed in r²SCAN+rVV10. Its band edges are HSE06's, plus the shift that spin–orbit coupling gives the valence edge in r²SCAN. A superlattice of the two, relaxed in r²SCAN, lines them up. An alloy's conduction edge is the centre of its lowest unfolded valley. Its valence edge comes from the centre of its cell's three top levels, split again by the standard three-band formula, with its parents' calculated splitting under this strain and the cell's own strength of spin–orbit coupling.", "check_against_measurements": {"summary": "Against 19 measured junctions on (001), the barrier for holes missed by 0.10 eV on average, which passed narrowly. Most were measured by only one laboratory each, 17 have pure silicon as one side, and only three differ in tin, by up to 10%. The four barriers for electrons all join silicon to alloys with at most 35% germanium, so those in germanium-rich or tin alloys are unchecked, as are junctions of germanium with its tin alloys, the (110) face and the gaps.", "properties": {"barrier for holes": {"bar": "met", "least_change_taken_as_resolved": "0.2 eV"}, "barrier for electrons": {"bar": "missed, with only four measured junctions against the six needed, though those were 0.05 eV off on average", "least_change_taken_as_resolved": "0.2 eV"}}}, "limits": "The atoms are at rest and the interfaces abrupt. Each layer is taken as coherent and uniform, whether or not it could be grown so. This method's gaps are mostly too small, by up to about 0.3 eV in cubic III–V compounds, 0.5 in cubic II–VI ones and 0.9 in ZnO, so it can close a narrow gap that is really open. Against the centre of the top levels in cells of 256 atoms, in r²SCAN without spin–orbit coupling, an alloy's valence edge was mostly within 0.04 eV, but up to 0.12 too low in alloys of very unlike anions, whose highest, partly localised level lay up to 0.18 above it. The small cell also mixes the valleys, so the conduction edge can lie 0.3 eV above the cell's lowest level, and is then uncertain by about 0.1.", "definition": "A barrier is the step in energy that a carrier meets in passing from the first layer into the second, as the mean of the superlattice's two interfaces. For electrons it is the second layer's conduction edge less the first's, and for holes the first layer's valence edge less the second's.", "barriers_eV": {"HSE06": {"electrons": 0.116, "holes": -0.303}, "HSE06 with spin–orbit coupling": {"electrons": 0.116, "holes": -0.327}}, "alignment_as_calculated": "of type II, with electrons in the first layer and holes in the second, whose edges lie 0.56 eV apart, though its smaller barrier is near enough to zero for the method's error to change the type", "first_layer": {"material": "Si0.3125Ge0.6875", "cell": "one special quasirandom structure of 32 atoms", "unstrained_a_by_Vegards_law_A": 5.582, "mean_strain_in_plane_percent": -0.73, "strain_along_growth_axis_percent": 0.33, "mean_tensile_stress_in_plane_GPa": -1.0, "mean_bond_lengths_A": {"Ge–Ge": 2.433, "Si–Ge": 2.393, "Si–Si": 2.356}, "band_gap_eV": {"HSE06": 0.965, "HSE06 with spin–orbit coupling": 0.892}, "HSE06_valleys_above_conduction_edge_eV": {"Δ": [0.0, 0.0, 0.07], "X": [0.1, 0.11, 0.15], "L": [0.24, 0.24, 0.25, 0.24], "Γ": [1.0]}, "splitting_of_top_two_valence_bands_from_its_parents_under_this_strain_eV": 0.06, "small_cells_own_highest_level_above_the_valence_edge_eV": -0.001, "structure_before_relaxing": {"cell_A": [[7.836, 0.0, 0.0], [0.0, 7.836, 0.0], [0.0, 0.0, 11.242]], "symbols": ["Si", "Si", "Ge", "Ge", "Si", "Ge", "Si", "Si", "Si", "Ge", "Ge", "Ge", "Ge", "Ge", "Si", "Ge", "Ge", "Ge", "Ge", "Si", "Ge", "Ge", "Ge", "Ge", "Ge", "Ge", "Ge", "Ge", "Ge", "Ge", "Si", "Si"], "positions_A": [[0.0, 0.0, 0.703], [1.959, 0.0, 2.108], [1.959, 1.959, 3.513], [0.0, 1.959, 4.918], [0.0, 0.0, 6.323], [1.959, 0.0, 7.729], [1.959, 1.959, 9.134], [0.0, 1.959, 10.539], [0.0, 3.918, 0.703], [1.959, 3.918, 2.108], [1.959, 5.877, 3.513], [0.0, 5.877, 4.918], [0.0, 3.918, 6.323], [1.959, 3.918, 7.729], [1.959, 5.877, 9.134], [0.0, 5.877, 10.539], [3.918, 0.0, 0.703], [5.877, 0.0, 2.108], [5.877, 1.959, 3.513], [3.918, 1.959, 4.918], [3.918, 0.0, 6.323], [5.877, 0.0, 7.729], [5.877, 1.959, 9.134], [3.918, 1.959, 10.539], [3.918, 3.918, 0.703], [5.877, 3.918, 2.108], [5.877, 5.877, 3.513], [3.918, 5.877, 4.918], [3.918, 3.918, 6.323], [5.877, 3.918, 7.729], [5.877, 5.877, 9.134], [3.918, 5.877, 10.539]]}, "structure_after_relaxing": {"cell_A": [[7.836, 0.0, 0.0], [0.0, 7.836, 0.0], [0.0, 0.0, 11.2]], "symbols": ["Si", "Si", "Ge", "Ge", "Si", "Ge", "Si", "Si", "Si", "Ge", "Ge", "Ge", "Ge", "Ge", "Si", "Ge", "Ge", "Ge", "Ge", "Si", "Ge", "Ge", "Ge", "Ge", "Ge", "Ge", "Ge", "Ge", "Ge", "Ge", "Si", "Si"], "positions_A": [[0.029, 0.024, 0.688], [1.937, 0.002, 2.067], [1.977, 1.929, 3.488], [0.003, 1.93, 4.929], [0.004, -0.006, 6.326], [1.932, 0.003, 7.735], [1.924, 1.954, 9.127], [0.03, 1.955, 10.527], [0.006, 3.893, 0.667], [1.932, 3.917, 2.071], [1.943, 5.907, 3.463], [0.01, 5.909, 4.923], [0.008, 3.927, 6.321], [1.959, 3.915, 7.759], [1.976, 5.882, 9.121], [0.005, 5.88, 10.506], [3.888, -0.03, 0.683], [5.901, 0.005, 2.061], [5.857, 1.955, 3.511], [3.912, 1.954, 4.894], [3.913, 0.026, 6.302], [5.902, -0.024, 7.711], [5.915, 1.95, 9.133], [3.889, 1.95, 10.478], [3.915, 3.948, 0.659], [5.906, 3.912, 2.065], [5.894, 5.881, 3.487], [3.909, 5.881, 4.887], [3.908, 3.891, 6.296], [5.875, 3.942, 7.735], [5.86, 5.886, 9.127], [3.914, 5.887, 10.457]]}}, "second_layer": {"material": "Ge", "cell": "four atoms", "unstrained_a_by_Vegards_law_A": 5.65, "mean_strain_in_plane_percent": -1.93, "strain_along_growth_axis_percent": 1.45, "mean_tensile_stress_in_plane_GPa": -3.0, "mean_bond_lengths_A": {"Ge–Ge": 2.427}, "band_gap_eV": {"HSE06": 0.778, "HSE06 with spin–orbit coupling": 0.681}, "HSE06_valleys_above_conduction_edge_eV": {"L": [0.0, 0.0, 0.0, 0.0], "Δ": [0.03, 0.03, 0.36], "X": [0.25, 0.25, 0.54], "Γ": [0.27]}, "r2SCAN_splitting_of_top_two_valence_bands_eV": 0.123, "structure_before_relaxing": {"cell_A": [[3.918, 0.0, 0.0], [0.0, 3.918, 0.0], [0.0, 0.0, 5.754]], "symbols": ["Ge", "Ge", "Ge", "Ge"], "positions_A": [[0.0, 0.0, 0.719], [1.959, 0.0, 2.158], [1.959, 1.959, 3.597], [0.0, 1.959, 5.035]]}, "structure_after_relaxing": {"cell_A": [[3.918, 0.0, 0.0], [0.0, 3.918, 0.0], [0.0, 0.0, 5.732]], "symbols": ["Ge", "Ge", "Ge", "Ge"], "positions_A": [[0.0, -0.0, 0.716], [1.959, 0.0, 2.149], [1.959, 1.959, 3.582], [-0.0, 1.959, 5.015]]}}, "superlattice_before_relaxing": {"cell_A": [[7.836, 0.0, 0.0], [0.0, 7.836, 0.0], [0.0, 0.0, 33.997]], "symbols": ["Si", "Si", "Ge", "Ge", "Si", "Ge", "Si", "Si", "Si", "Ge", "Ge", "Ge", "Ge", "Ge", "Si", "Ge", "Ge", "Ge", "Ge", "Si", "Ge", "Ge", "Ge", "Ge", "Ge", "Ge", "Ge", "Ge", "Ge", "Ge", "Si", "Si", "Si", "Si", "Ge", "Ge", "Si", "Ge", "Ge", "Ge", "Ge", "Ge", "Ge", "Si", "Ge", "Ge", "Ge", "Ge", "Ge", "Ge", "Ge", "Ge", "Ge", "Ge", "Ge", "Ge", "Ge", "Ge", "Ge", "Ge", "Ge", "Ge", "Ge", "Ge", "Ge", "Ge", "Ge", "Ge", "Ge", "Ge", "Ge", "Ge", "Ge", "Ge", "Ge", "Ge", "Ge", "Ge", "Ge", "Ge", "Ge", "Ge", "Ge", "Ge", "Ge", "Ge", "Ge", "Ge", "Ge", "Ge", "Ge", "Ge", "Ge", "Ge", "Ge", "Ge"], "positions_A": [[0.029, 0.024, 0.688], [1.937, 0.002, 2.067], [1.977, 1.929, 3.488], [0.003, 1.93, 4.929], [0.004, 7.83, 6.326], [1.932, 0.003, 7.735], [1.924, 1.954, 9.127], [0.03, 1.955, 10.527], [0.006, 3.893, 0.667], [1.932, 3.917, 2.071], [1.943, 5.907, 3.463], [0.01, 5.909, 4.923], [0.008, 3.927, 6.321], [1.959, 3.915, 7.759], [1.976, 5.882, 9.121], [0.005, 5.88, 10.506], [3.888, 7.806, 0.683], [5.901, 0.005, 2.061], [5.857, 1.955, 3.511], [3.912, 1.954, 4.894], [3.913, 0.026, 6.302], [5.902, 7.813, 7.711], [5.915, 1.95, 9.133], [3.889, 1.95, 10.478], [3.915, 3.948, 0.659], [5.906, 3.912, 2.065], [5.894, 5.881, 3.487], [3.909, 5.881, 4.887], [3.908, 3.891, 6.296], [5.875, 3.942, 7.735], [5.86, 5.886, 9.127], [3.914, 5.887, 10.457], [0.029, 0.024, 11.889], [1.937, 0.002, 13.267], [1.977, 1.929, 14.689], [0.003, 1.93, 16.13], [0.006, 3.893, 11.867], [1.932, 3.917, 13.272], [1.943, 5.907, 14.664], [0.01, 5.909, 16.124], [3.888, 7.806, 11.884], [5.901, 0.005, 13.261], [5.857, 1.955, 14.712], [3.912, 1.954, 16.095], [3.915, 3.948, 11.86], [5.906, 3.912, 13.266], [5.894, 5.881, 14.688], [3.909, 5.881, 16.088], [0.0, 0.0, 17.517], [1.959, 0.0, 18.95], [1.959, 1.959, 20.383], [0.0, 1.959, 21.816], [0.0, 0.0, 23.249], [1.959, 0.0, 24.682], [1.959, 1.959, 26.115], [0.0, 1.959, 27.548], [0.0, 0.0, 28.981], [1.959, 0.0, 30.414], [1.959, 1.959, 31.847], [0.0, 1.959, 33.28], [0.0, 3.918, 17.517], [1.959, 3.918, 18.95], [1.959, 5.877, 20.383], [0.0, 5.877, 21.816], [0.0, 3.918, 23.249], [1.959, 3.918, 24.682], [1.959, 5.877, 26.115], [0.0, 5.877, 27.548], [0.0, 3.918, 28.981], [1.959, 3.918, 30.414], [1.959, 5.877, 31.847], [0.0, 5.877, 33.28], [3.918, 0.0, 17.517], [5.877, 0.0, 18.95], [5.877, 1.959, 20.383], [3.918, 1.959, 21.816], [3.918, 0.0, 23.249], [5.877, 0.0, 24.682], [5.877, 1.959, 26.115], [3.918, 1.959, 27.548], [3.918, 0.0, 28.981], [5.877, 0.0, 30.414], [5.877, 1.959, 31.847], [3.918, 1.959, 33.28], [3.918, 3.918, 17.517], [5.877, 3.918, 18.95], [5.877, 5.877, 20.383], [3.918, 5.877, 21.816], [3.918, 3.918, 23.249], [5.877, 3.918, 24.682], [5.877, 5.877, 26.115], [3.918, 5.877, 27.548], [3.918, 3.918, 28.981], [5.877, 3.918, 30.414], [5.877, 5.877, 31.847], [3.918, 5.877, 33.28]]}, "superlattice_after_relaxing": {"cell_A": [[7.836, 0.0, 0.0], [0.0, 7.836, 0.0], [0.0, 0.0, 33.997]], "symbols": ["Si", "Si", "Ge", "Ge", "Si", "Ge", "Si", "Si", "Si", "Ge", "Ge", "Ge", "Ge", "Ge", "Si", "Ge", "Ge", "Ge", "Ge", "Si", "Ge", "Ge", "Ge", "Ge", "Ge", "Ge", "Ge", "Ge", "Ge", "Ge", "Si", "Si", "Si", "Si", "Ge", "Ge", "Si", "Ge", "Ge", "Ge", "Ge", "Ge", "Ge", "Si", "Ge", "Ge", "Ge", "Ge", "Ge", "Ge", "Ge", "Ge", "Ge", "Ge", "Ge", "Ge", "Ge", "Ge", "Ge", "Ge", "Ge", "Ge", "Ge", "Ge", "Ge", "Ge", "Ge", "Ge", "Ge", "Ge", "Ge", "Ge", "Ge", "Ge", "Ge", "Ge", "Ge", "Ge", "Ge", "Ge", "Ge", "Ge", "Ge", "Ge", "Ge", "Ge", "Ge", "Ge", "Ge", "Ge", "Ge", "Ge", "Ge", "Ge", "Ge", "Ge"], "positions_A": [[0.025, 0.009, 0.698], [1.934, 0.009, 2.07], [1.973, 1.927, 3.499], [0.003, 1.928, 4.941], [0.005, 7.828, 6.331], [1.932, 0.003, 7.739], [1.923, 1.954, 9.128], [0.032, 1.954, 10.528], [0.0, 3.909, 0.677], [1.927, 3.91, 2.079], [1.944, 5.909, 3.463], [0.01, 5.91, 4.926], [0.009, 3.928, 6.325], [1.959, 3.915, 7.762], [1.976, 5.882, 9.122], [0.005, 5.881, 10.505], [3.891, 7.837, 0.694], [5.902, 0.007, 2.073], [5.86, 1.954, 3.524], [3.911, 1.954, 4.9], [3.912, 0.027, 6.306], [5.903, 7.812, 7.713], [5.916, 1.95, 9.134], [3.888, 1.949, 10.476], [3.918, 3.918, 0.681], [5.909, 3.911, 2.082], [5.891, 5.882, 3.497], [3.907, 5.881, 4.893], [3.906, 3.89, 6.3], [5.875, 3.942, 7.736], [5.861, 5.886, 9.127], [3.914, 5.888, 10.453], [0.031, 0.024, 11.888], [1.937, 0.0, 13.266], [1.986, 1.932, 14.679], [0.004, 1.955, 16.101], [0.006, 3.894, 11.864], [1.936, 3.917, 13.264], [1.945, 5.904, 14.662], [0.004, 5.882, 16.115], [3.887, 7.805, 11.881], [5.901, 0.006, 13.257], [5.85, 1.959, 14.701], [3.913, 1.955, 16.094], [3.914, 3.95, 11.851], [5.902, 3.912, 13.255], [5.892, 5.877, 14.678], [3.914, 5.881, 16.084], [-0.0, 0.004, 17.543], [1.97, 0.005, 18.956], [1.963, 1.96, 20.389], [-0.0, 1.96, 21.816], [-0.0, -0.002, 23.246], [1.959, -0.0, 24.681], [1.96, 1.959, 26.114], [-0.001, 1.96, 27.545], [0.0, -0.001, 28.973], [1.954, -0.0, 30.408], [1.951, 1.959, 31.837], [0.005, 1.955, 33.296], [0.006, 3.915, 17.53], [1.967, 3.913, 18.952], [1.965, 5.876, 20.381], [-0.0, 5.876, 21.809], [-0.0, 3.92, 23.247], [1.959, 3.919, 24.681], [1.96, 5.877, 26.114], [-0.001, 5.877, 27.543], [-0.001, 3.919, 28.975], [1.954, 3.919, 30.408], [1.945, 5.877, 31.84], [0.005, 5.881, 33.31], [3.918, 0.024, 17.502], [5.867, 0.005, 18.956], [5.874, 1.962, 20.386], [3.919, 1.959, 21.821], [3.919, -0.001, 23.25], [5.878, -0.0, 24.681], [5.877, 1.959, 26.113], [3.919, 1.96, 27.549], [3.918, -0.0, 28.982], [5.883, -0.0, 30.409], [5.886, 1.954, 31.846], [3.914, 1.956, 33.256], [3.913, 3.893, 17.495], [5.869, 3.914, 18.943], [5.871, 5.874, 20.378], [3.918, 5.877, 21.818], [3.918, 3.919, 23.25], [5.878, 3.919, 24.681], [5.876, 5.877, 26.113], [3.919, 5.877, 27.549], [3.92, 3.918, 28.985], [5.883, 3.919, 30.418], [5.892, 5.883, 31.849], [3.914, 5.881, 33.253]]}, "run_times": ["r²SCAN+rVV10 relaxation of a strained layer in VASP, 2 runs (4 to 32 atoms): 169 to 1,925 s each on 16 vCPUs (Intel Xeon).", "r²SCAN and HSE06 levels of a strained layer in VASP, 2 runs (4 to 32 atoms): 235 to 2,504 s each on 16 vCPUs (AMD EPYC).", "r²SCAN levels of a strained layer, without and with spin–orbit coupling, in VASP, 2 runs (4 to 32 atoms): 37 to 665 s each on 16 vCPUs (AMD EPYC, Intel Xeon).", "r²SCAN relaxation of the superlattice in VASP (96 atoms): 3,491 s on 60 vCPUs (AMD EPYC)."]}